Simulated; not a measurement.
{"formula": "CsTl2Br8", "space_group": "C2/m", "property": "relaxed structure and formation energy", "method": {"name": "r²SCAN+rVV10", "program": "dft"}, "notes": ["A learned potential took the relaxation's first steps, and DFT finished it. No distortion of lower symmetry was looked for, except any that an order of spins or orbitals brings, so the crystal may be unstable against one.", "The values with spin–orbit coupling rest on a further run, with no atom moved. All the others leave it out.", "The hull is built from a list of measured and predicted phases of these elements, in the same method. Most of those were relaxed by a learned potential and then loosely by DFT, which in a few left the potential's cell as it was.", "Without spin–orbit coupling, which lowers free atoms of Tl, Pb, Bi and Po, the cohesive energy is too high.", "The states at the Fermi level are averaged over about 0.1 eV.", "A label such as Br1 counts that element's sites, in the structure's order.", "The formation energy is relative to bcc Cs, hcp Tl and solid Br₂.", "Our list of phases has no other structure of this formula, so none was compared."], "caution": "Some of these results are doubtful; see the notes after them.", "structure": {"cell": {"a": 13.826, "b": 6.626, "c": 9.585, "beta": 111.68}, "sites": [["Cs", "2a", 0, 0, 0], ["Tl", "4i", 0.1942, 0, 0.6494], ["Br", "4i", 0.2081, 0, 0.3902], ["Br", "4i", 0.3719, 0, 0.8704], ["Br", "8j", 0.0743, 0.266, 0.7138]], "relaxed_in": "r²SCAN+rVV10", "before_relaxation": {"source": "a calculated one from the Alexandria database", "space_group": "C2/m", "cell": {"a": 15.481, "b": 6.792, "c": 9.86, "beta": 111.8}, "sites": [["Cs", "2a", 0, 0, 0], ["Tl", "4i", 0.2139, 0, 0.6731], ["Br", "4i", 0.1867, 0, 0.3976], ["Br", "4i", 0.3886, 0, 0.8475], ["Br", "8j", 0.1164, 0.27, 0.7527]]}}, "values": {"formation_energy_eV_per_atom": -0.725, "energy_above_hull_meV_per_atom": 102, "cohesive_energy_eV_per_atom": 2.3, "band_gap_eV": 0.0, "states_at_fermi_level_per_eV_per_atom": 0.25, "unenhanced_sommerfeld_coefficient_mJ_per_K2_per_mol_of_atoms": 0.6, "density_g_per_cm3": 4.81, "volume_Å3_per_atom": 37.09, "magnetic_order": "none", "list_of_orders": [{"order": "spins opposed in all of the Br3–Br3 pairs at 3.85 Å and none at 5.84 Å (0.2 μB on Br)", "energy_meV_per_magnetic_atom": -4.6}, {"order": "spins opposed in none of the Br3–Br3 pairs at 3.85 Å and all at 5.84 Å (0.2 μB on Br)", "energy_meV_per_magnetic_atom": -4.4}, {"order": "no moments", "energy_meV_per_magnetic_atom": 0}, {"order": "parallel spins (0.2 μB on only half of the Br)", "energy_meV_per_magnetic_atom": 3.9}], "formation_energy_with_spin_orbit_eV_per_atom": -0.718, "band_gap_with_spin_orbit_eV": 0.0, "states_at_fermi_level_with_spin_orbit_per_eV_per_atom": 0.26, "dimensions_of_bonding": 3, "is_polar": false, "nearest_neighbours_Å": {"Tl–Br": 2.56, "Cs–Br": 3.71}, "neighbours": {"Cs": "10 Br (4 at 3.71, 4 at 3.75 and 2 at 3.78 Å)", "Tl": "4 Br (1 at 2.56, 1 at 2.59 and 2 at 2.64 Å) [TlBr₄, with angles of 84, 107, 114 and 120°]", "Br1": "1 Tl at 2.56 Å and 1 Cs at 3.78 Å", "Br2": "1 Tl at 2.59 Å and 2 Cs at 3.75 Å", "Br3": "1 Tl at 2.64 Å, 1 Br at 3.10 Å (Tl–Br–Br 132°) and 1 Cs at 3.71 Å"}, "lowest_mixture_of_other_formulas": [{"formula": "TlBr3", "space_group": "C2/m", "share_of_atoms": 0.485, "formation_energy_eV_per_atom": -0.577, "structure_is_by_analogy": true}, {"formula": "Cs3Tl2Br9", "space_group": "R-3c", "share_of_atoms": 0.424, "formation_energy_eV_per_atom": -1.289, "structure_is_by_analogy": true}, {"formula": "Br2", "share_of_atoms": 0.091}], "energy_above_that_mixture_meV_per_atom": 102}, "notes_on_the_results": {"notes": ["The crystal's relaxation moved far from the starting structure.", "This is the lowest state found from 19 collinear starts. The list's distances and energies, per magnetic atom, are from rougher runs with fewer k-points, on the structure relaxed from parallel spins. With the full k-points, and relaxed only where that promised a gain, the lowest of them loses its moments. The atoms that count as magnetic here are half of the Br.", "Its Fermi level lies about 0.2 eV below a gap of about 1.0 eV, with 1 hole between them for every 11 atoms.", "In our runs, under 1% of the halogen-rich crystals that began from a measured structure were metals without moments. So the real crystal may distort, split its valences or take moments, and have a gap, though HSE06 seldom opened one in such a metal's own structure."], "on_the_method": {"known_error": "On compounds with a large volume per atom in our tests, it missed measured formation enthalpies by 0.06 eV per atom and volumes by 1.7% on average. Its competing phases and elements may have used any of our builds. Put on one zero, their energies agreed within 0.13 meV per atom in nine of ten, but about one magnetic run in fifty ended in another state."}}, "run_times": {"relaxation_and_ground_state": ["The learned potential PET-MAD, first guess at the structure, which DFT may not use (11 atoms): 15 s on 4 vCPUs (AMD EPYC).", "r²SCAN+rVV10 single point, 5 runs (11 atoms): from 10 s (60 k-points, light settings) to 17 s (30 k-points, spin-polarised) on 4 vCPUs (Intel Xeon), summing to 62 s.", "r²SCAN+rVV10 single point, 20 runs: from 10 s (22 atoms, 30 k-points, spin-polarised, light settings) to 38 s (11 atoms, 60 k-points, spin-polarised, light settings) on 16 vCPUs (Intel Xeon), summing to 5.6 min.", "r²SCAN+rVV10 relaxation, 7 runs: from 9 s (11 atoms, 100 k-points, 2 steps) to 74 s (22 atoms, 120 k-points, spin-polarised, 2 steps) on 16 vCPUs, summing to 4.8 min.", "r²SCAN+rVV10 single point with band energies (11 atoms, 108 k-points, bands at 178 k-points): 23 s on 16 vCPUs (Intel Xeon).", "r²SCAN+rVV10 single point with density of states (11 atoms, 60 k-points, 480-point k-mesh for the density of states): 15 s on 16 vCPUs (Intel Xeon).", "r²SCAN+rVV10+SOC single point with density of states (11 atoms, 60 k-points, 480-point k-mesh for the density of states): 31 s on 16 vCPUs (AMD EPYC).", "Together these used 3.1 vCPU-hours."]}}